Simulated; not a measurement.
{"formula": "MgPt5As", "space_group": "P4/mmm", "property": "surface energy and work function", "of": {"face": "(0 0 1)", "termination": "half a plane of As, with 2 Pt at 1.57 Å beneath it as cut"}, "method": {"name": "r²SCAN on a slab", "program": "dft", "known_error": "In our r²SCAN tests, work functions were 0.2 eV too low on average and up to 0.7 (37 faces of 16 crystals), and five elements' mean surface energies within 21% of measurement; compounds' are untested."}, "notes": ["The surface stress is rough: in our test on one face of a metal, it went from 0.8 to 1.9 N/m with the mesh and the thickness.", "The cut leaves half of one plane on each side, and a face that ends in a whole plane can have very different values.", "The cut breaks 25.7 Pt–As (2.52 Å) and 12.8 Pt–Pt (3.15 Å) bonds per nm², for the two new faces together.", "The slab is bare and stoichiometric. A learned potential (PET-OMat) chose its cut and starting positions, from which r²SCAN relaxed it. A reconstruction may have been missed, and no other thickness was tried.", "The values leave out spin–orbit coupling."], "values": {"surface_energy_J_per_m2": 1.16, "work_function_eV": 5.2, "tensile_surface_stress_averaged_over_directions_N_per_m": 1.8, "outer_atoms_move_out_from_slab_middle_A": {"As": -0.26}}, "structure": {"cell": {"a": 3.948, "c": 7.126}, "sites": [["Mg", "1a", 0, 0, 0], ["Pt", "1c", 0.5, 0.5, 0], ["Pt", "4i", 0, 0.5, 0.2793], ["As", "1d", 0.5, 0.5, 0.5]], "relaxed_in": "r²SCAN", "starting_structure": "a calculated one from the Materials Project", "slab": {"atoms": 28, "thickness_A": 14.3, "surface_cell": {"a": 5.58, "b": 5.58, "gamma": 90.0}}}, "ground_state": {"method": "r²SCAN", "program": "dft", "energy_above_hull_meV_per_atom": 0, "magnetic_order": "none"}, "run_times": {"this_property": ["The learned potential PET-OMat, first guess at the structure, which DFT may not use (7 atoms): 9 s on 4 vCPUs (AMD EPYC).", "The learned potential PET-OMat, screening and relaxations of candidate slabs, 3 runs (at most 112 atoms): from 33 s (1 face) to 3.3 min (13 faces) on 16 vCPUs, summing to 5.0 min.", "r²SCAN relaxation in a fixed cell, 5 runs (cell with vacuum): from 28 s (28 atoms, 49 k-points, 5 steps) to 88 s (56 atoms, 30 k-points, 4 steps) on 16 vCPUs (AMD EPYC), summing to 5.7 min.", "r²SCAN single point, 8 runs: from 16 s (14 atoms, 10×10×10 k-mesh) to 2.0 min (56 atoms, 49 k-points, cell with vacuum) on 16 vCPUs (AMD EPYC), summing to 8.8 min.", "r²SCAN single point, 2 runs (7 atoms): 55 s (1,904 k-points) and 79 s (1,862 k-points) on 4 vCPUs (AMD EPYC).", "Together these used 5.3 vCPU-hours.", "These runs were for 5 cuts of its faces together."]}}